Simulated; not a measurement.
{"material": "amorphous SiO₂/largely crystalline HfO₂ with an oxide layer of Sr, at 3.6×10¹⁴ cations/cm²", "family": "thinner and thicker dipole layers between amorphous silica and largely crystalline hafnia", "design": {"dopant": "Sr", "codopant": null, "share": 50, "cations": 4}, "added_cations_1e14_per_cm2": {"Sr": 3.63}, "method": "Learned potentials made this structure. NEP89 quenched the two films, and PET-MAD relaxed them, and then, with every mass set to 25 u, melted the middle of the stack at 5000 K, held it at 3200 K for 4.5 ps, cooled it to 1400 K in 9 ps and then to 100 K, and relaxed it. r²SCAN at 500 eV (PAW, Γ point, dipole correction) then relaxed it for up to 12 steps, towards 0.12 eV/Å. Atoms tagged 0 stayed where the potentials put them, and those tagged 2 moved as one body. The undoped stacks' and crystalline oxides' values were calculated beforehand in the DFT code, with the same PAW files. A threshold shift is the vacuum step of a blank, which is the same stack with a layer of HfO₂, less this stack's. The blank's layer has as many cations as this one. What HSE06 adds to the blank is taken from a blank with eight. No cell was tested for whether bonds still join the silica to the hafnia.", "check_against_measurements": "At this dose the method failed its check. With La, Al and Y, mean shifts from the blank were 0.165 V off, where predicting no shift gives 0.166, though the three came out in the measured order. From the stack with no layer, which wasn't the check's zero, they were 0.05 V off. The measured values were interpolated or scaled from other doses, and the other elements and quantities are unchecked at this one. Measured with Sr alone, in other stacks: the most negative of five caps of unknown dose (Kirsch et al., Applied Physics Letters, 2008), whose shifts were 0.25 to 0.6 V in size (Sivasubramani et al., VLSI Symposium 2007).", "limits": "There is no silicon channel, gate metal or fixed charge, and the layer was put at the interface by hand. The potentials have no explicit long-range electrostatics. PET-MAD's energies favour large dipoles more than r²SCAN's do, so it probably exaggerates differences between layers. The slab's free faces can set its gap. The melt's height is fixed by an assumed volume for each oxide, which the added thickness mostly repeats.", "note": "This is one small glass. Its step scatters from glass to glass by 0.6 to 1.2 V, depending on the layer, so only the mean of many is a prediction. A state's shares are as the DFT code divides it among the atoms, and another division would give other shares.", "zero_of_the_shifts": "The blank only adds HfO₂ to HfO₂, which should shift nothing, yet its vacuum step lies 0.21 ± 0.05 V from that of the stack with no layer, for an unknown cause. So the zero of these shifts is unsure by about that much, and those from the blank were mostly more negative than the measured ones.", "threshold_shift_of_all_cells_V": {"mean": -0.639, "standard_error": 0.076, "cells": 128, "mean_from_the_stack_with_no_layer": -0.425}, "r2SCAN": {"vacuum_step_hafnia_less_silica_eV": -0.263, "slab_gap_eV": 4.247, "highest_filled_state_shares": {"Si": 0.0, "O": 0.95, "Hf": 0.05, "Sr": 0.0}, "lowest_empty_state_shares": {"Si": 0.17, "O": 0.64, "Hf": 0.13, "Sr": 0.06}, "threshold_shift_V": -1.094, "largest_force_left_eV_per_angstrom": 0.22, "dopants": {"Sr": {"effective_coordination_number": 5.78, "oxygen_bond_angstrom": 2.559, "share_of_its_oxygens_on_Si": 0.75, "share_of_its_oxygens_on_Hf": 0.6}}, "Si_O_Si_bridges": 41, "oxygens_on_one_Si": 14, "O_O_bonds": 0}, "structure_from_the_learned_potentials": {"cell_angstrom": [10.5, 10.5, 28.0], "elements": "Si Si O O O O Si Si O Si Si Si O O Si O O O O O Si Si Si O Si Si O O Si Si O Si O O O O O Si Si O O O O O O O O O O O Si O Si O O O Si O O O Si O O O O O O O O Si Si O O O O O O O O Hf Hf O Hf Hf O O Hf O O Hf Hf O O O Hf O O O O O O O Hf O O Hf Hf Hf Hf O O Hf Hf O O O Hf Hf O O O O O O Hf O O Hf Hf O O O O Hf O O Hf O O O Hf O Hf O Sr Sr O Sr Sr O O O", "tags": "01010001011101111101010101100000111011110001101110110101101000011001101012222211222222211221121212121111111222211221222111212212121221111122111111111111", "positions_angstrom": [[0.085, 1.847, 6.404], [1.001, 8.108, 9.42], [5.733, 1.923, 9.067], [1.698, 2.695, 11.703], [9.48, 2.924, 5.773], [9.494, 8.159, 6.344], [8.336, 3.964, 6.4], [2.424, 10.044, 11.522], [6.788, 7.422, 6.114], [3.094, 2.25, 11.084], [6.94, 1.644, 10.115], [6.631, 8.383, 16.16], [6.843, 3.628, 5.825], [3.682, 6.756, 12.376], [4.5, 7.893, 11.531], [4.296, 2.267, 12.192], [6.017, 8.211, 11.993], [1.527, 6.001, 14.086], [8.656, 5.58, 6.295], [9.51, 9.185, 15.02], [0.212, 9.227, 6.695], [0.094, 3.056, 11.622], [4.4, 2.756, 8.672], [9.889, 1.89, 12.468], [8.275, 7.118, 6.776], [8.578, 7.104, 9.956], [1.377, 9.019, 10.733], [4.267, 8.167, 5.333], [3.259, 9.254, 6.083], [3.869, 7.798, 8.451], [1.657, 8.867, 5.972], [5.261, 3.991, 6.086], [5.732, 4.688, 12.211], [7.888, 5.75, 10.688], [3.373, 4.317, 13.338], [4.216, 2.88, 5.461], [3.764, 9.269, 11.86], [4.796, 3.578, 13.044], [7.088, 9.392, 11.631], [3.561, 3.278, 9.928], [1.594, 2.156, 5.855], [10.28, 0.24, 6.208], [2.362, 7.375, 8.879], [4.622, 7.734, 9.897], [1.697, 0.005, 12.854], [8.092, 7.309, 8.396], [8.365, 1.496, 9.365], [2.877, 0.752, 10.521], [7.21, 2.97, 11.116], [3.715, 9.208, 7.653], [7.319, 4.546, 11.722], [8.208, 8.504, 10.743], [5.203, 6.975, 6.012], [8.125, 4.528, 13.134], [8.313, 3.641, 7.98], [9.424, 7.164, 13.276], [8.818, 7.765, 14.657], [0.012, 2.103, 8.006], [10.247, 7.135, 9.877], [4.516, 6.73, 7.452], [3.172, 1.799, 6.132], [5.078, 5.465, 5.386], [3.427, 1.845, 7.743], [0.151, 4.52, 12.264], [10.025, 3.396, 10.139], [3.462, 0.288, 5.576], [4.916, 3.97, 7.698], [5.753, 9.709, 15.882], [6.557, 0.201, 10.768], [9.313, 2.744, 8.874], [3.085, 5.901, 13.673], [0.502, 9.185, 8.314], [8.336, 2.705, 18.969], [4.399, 4.456, 20.854], [1.922, 2.701, 22.612], [4.731, 6.206, 22.666], [9.981, 2.699, 22.667], [1.922, 6.203, 22.613], [5.666, 10.097, 18.528], [10.133, 5.236, 13.956], [3.288, 9.703, 21.139], [7.171, 9.704, 22.611], [5.876, 7.952, 22.241], [0.625, 4.448, 22.242], [4.399, 0.954, 20.855], [1.871, 7.954, 20.654], [0.624, 7.949, 22.241], [2.992, 8.114, 17.014], [8.291, 1.072, 16.778], [0.627, 0.949, 22.242], [8.539, 9.702, 21.139], [7.805, 10.051, 12.882], [8.11, 5.949, 18.925], [9.651, 0.95, 20.854], [4.156, 2.949, 17.372], [7.121, 7.949, 20.654], [5.577, 3.12, 14.372], [1.922, 9.701, 22.612], [0.568, 9.875, 18.641], [7.173, 6.204, 22.614], [0.417, 1.023, 16.66], [0.131, 8.014, 17.16], [7.006, 4.248, 18.512], [5.62, 7.354, 16.909], [2.768, 4.414, 16.926], [1.615, 8.075, 18.581], [1.494, 4.573, 18.586], [3.288, 6.205, 21.14], [5.874, 0.952, 22.242], [4.73, 9.702, 22.666], [7.169, 2.701, 22.611], [4.269, 9.75, 17.282], [9.59, 9.839, 17.131], [9.982, 6.2, 22.664], [1.871, 4.452, 20.656], [3.319, 1.071, 16.917], [8.538, 2.699, 21.14], [8.538, 6.2, 21.139], [4.728, 2.706, 22.667], [8.56, 9.989, 18.948], [3.015, 9.772, 18.983], [9.085, 6.348, 15.53], [9.649, 4.448, 20.855], [7.934, 4.071, 16.778], [3.288, 2.704, 21.139], [7.121, 0.951, 20.655], [10.466, 4.711, 17.231], [5.873, 4.453, 22.243], [9.606, 2.807, 16.996], [7.119, 4.454, 20.656], [8.018, 8.37, 17.006], [1.871, 0.954, 20.654], [9.65, 7.951, 20.852], [9.463, 6.424, 17.566], [7.152, 7.766, 14.709], [5.309, 4.745, 17.375], [7.169, 0.851, 18.558], [0.552, 2.705, 18.574], [4.4, 7.954, 20.853], [9.981, 9.7, 22.666], [1.673, 1.01, 18.453], [10.015, 3.356, 15.023], [3.93, 6.256, 16.978], [5.812, 2.462, 18.321], [7.855, 1.815, 13.874], [1.351, 1.844, 14.292], [3.027, 6.207, 18.877], [10.069, 9.444, 12.482], [6.593, 5.286, 15.042], [4.048, 6.192, 14.957], [0.491, 6.34, 18.983], [3.073, 2.768, 18.983]]}, "structure_after_r2SCAN": {"cell_angstrom": [10.5, 10.5, 28.0], "elements": "Si Si O O O O Si Si O Si Si Si O O Si O O O O O Si Si Si O Si Si O O Si Si O Si O O O O O Si Si O O O O O O O O O O O Si O Si O O O Si O O O Si O O O O O O O O Si Si O O O O O O O O Hf Hf O Hf Hf O O Hf O O Hf Hf O O O Hf O O O O O O O Hf O O Hf Hf Hf Hf O O Hf Hf O O O Hf Hf O O O O O O Hf O O Hf Hf O O O O Hf O O Hf O O O Hf O Hf O Sr Sr O Sr Sr O O O", "tags": "01010001011101111101010101100000111011110001101110110101101000011001101012222211222222211221121212121111111222211221222111212212121221111122111111111111", "positions_angstrom": [[0.085, 1.847, 6.404], [1.056, 8.176, 9.456], [5.733, 1.923, 9.067], [1.733, 2.949, 11.642], [9.48, 2.924, 5.773], [9.494, 8.159, 6.344], [8.336, 3.964, 6.4], [2.573, 10.197, 11.524], [6.788, 7.422, 6.114], [3.169, 2.459, 11.173], [6.924, 1.74, 10.138], [7.015, 9.26, 15.911], [6.843, 3.628, 5.825], [3.773, 6.84, 12.069], [4.612, 8.051, 11.43], [4.239, 2.563, 12.429], [6.119, 8.289, 11.956], [1.696, 6.626, 13.855], [8.656, 5.58, 6.295], [9.688, 9.99, 14.666], [0.212, 9.227, 6.695], [0.138, 3.394, 11.591], [4.4, 2.756, 8.672], [9.943, 2.264, 12.503], [8.275, 7.118, 6.776], [8.608, 7.222, 9.947], [1.542, 9.188, 10.664], [4.267, 8.167, 5.333], [3.259, 9.254, 6.083], [3.869, 7.798, 8.451], [1.657, 8.867, 5.972], [5.261, 3.991, 6.086], [5.812, 4.825, 12.348], [7.867, 5.893, 10.654], [3.373, 4.704, 13.459], [4.216, 2.88, 5.461], [3.891, 9.4, 11.899], [4.764, 3.904, 13.236], [7.134, 9.503, 11.548], [3.693, 3.386, 9.961], [1.594, 2.156, 5.855], [10.28, 0.24, 6.208], [2.362, 7.375, 8.879], [4.717, 7.927, 9.813], [1.804, 0.262, 12.782], [8.092, 7.309, 8.396], [8.387, 1.522, 9.453], [3.07, 0.952, 10.596], [7.173, 3.124, 11.066], [3.715, 9.208, 7.653], [7.363, 4.68, 11.704], [8.205, 8.686, 10.577], [5.203, 6.975, 6.012], [8.258, 4.81, 13.037], [8.313, 3.641, 7.98], [9.605, 7.828, 12.924], [9.097, 8.506, 14.308], [0.012, 2.103, 8.006], [10.278, 7.249, 9.918], [4.516, 6.73, 7.452], [3.172, 1.799, 6.132], [5.078, 5.465, 5.386], [3.427, 1.845, 7.743], [0.255, 4.936, 12.019], [10.026, 3.494, 10.084], [3.462, 0.288, 5.576], [4.916, 3.97, 7.698], [6.324, 10.687, 15.509], [6.49, 0.303, 10.766], [9.313, 2.744, 8.874], [3.234, 6.344, 13.538], [0.502, 9.185, 8.314], [8.702, 3.634, 18.624], [4.798, 5.398, 20.503], [2.322, 3.643, 22.261], [5.131, 7.148, 22.315], [10.38, 3.641, 22.315], [2.322, 7.146, 22.261], [6.013, 11.059, 18.164], [10.376, 5.834, 13.697], [3.688, 10.645, 20.788], [7.571, 10.647, 22.259], [6.276, 8.894, 21.889], [1.024, 5.39, 21.89], [4.798, 1.896, 20.504], [2.27, 8.896, 20.302], [1.023, 8.892, 21.889], [3.26, 9.005, 16.624], [8.621, 1.939, 16.441], [1.026, 1.891, 21.89], [8.939, 10.644, 20.788], [7.875, 10.24, 12.732], [8.491, 6.864, 18.578], [10.05, 1.892, 20.503], [4.562, 3.83, 16.843], [7.521, 8.892, 20.302], [5.398, 3.625, 14.709], [2.322, 10.643, 22.261], [0.952, 10.764, 18.377], [7.572, 7.147, 22.262], [0.735, 1.842, 16.411], [0.484, 8.926, 16.824], [7.366, 5.185, 18.163], [5.774, 8.538, 16.687], [3.146, 5.324, 16.596], [1.976, 8.98, 18.243], [1.899, 5.43, 18.249], [3.687, 7.147, 20.788], [6.273, 1.894, 21.89], [5.13, 10.644, 22.314], [7.568, 3.643, 22.26], [4.661, 10.564, 16.92], [9.943, 10.689, 16.901], [10.381, 7.142, 22.312], [2.271, 5.394, 20.305], [3.67, 1.904, 16.535], [8.937, 3.641, 20.789], [8.938, 7.142, 20.787], [5.128, 3.648, 22.316], [8.911, 10.931, 18.622], [3.432, 10.661, 18.608], [9.501, 7.147, 15.212], [10.048, 5.39, 20.504], [8.309, 4.974, 16.444], [3.688, 3.647, 20.788], [7.52, 1.894, 20.303], [10.839, 5.567, 16.944], [6.273, 5.396, 21.891], [9.978, 3.685, 16.733], [7.518, 5.396, 20.305], [8.37, 9.191, 16.782], [2.271, 1.897, 20.303], [10.049, 8.893, 20.5], [9.862, 7.295, 17.239], [7.435, 8.397, 14.571], [5.706, 5.742, 17.005], [7.502, 1.803, 18.23], [0.939, 3.574, 18.259], [4.799, 8.896, 20.501], [10.38, 10.642, 22.314], [2.102, 1.902, 18.126], [10.499, 4.122, 14.798], [4.245, 7.167, 16.668], [6.189, 3.405, 17.87], [7.891, 1.772, 14.097], [1.592, 2.249, 14.184], [3.43, 7.131, 18.548], [10.102, 10.234, 12.006], [6.856, 5.966, 14.694], [4.308, 6.886, 14.631], [0.898, 7.238, 18.63], [3.476, 3.653, 18.576]]}, "run_times": ["melt and quench of 2 cells with the learned potential PET-MAD, 64 runs (152 atoms): 2,214 to 6,472 s each on 4 vCPUs (AMD EPYC, Intel Xeon).", "r²SCAN relaxation, 128 runs (152 atoms): 79 to 532 s each on 16 vCPUs (AMD EPYC, Intel Xeon).", "HSE06 single point, 4 runs (152 atoms): 392 to 471 s each on 16 vCPUs (AMD EPYC)."]}